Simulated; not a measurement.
{"formula": "C10H15NO2S", "space_group": "P2_1", "property": "relaxed structure and formation energy", "method": {"name": "r²SCAN+rVV10", "program": "dft", "known_error": "On molecular and organic crystals with hydrogen in our tests, none with a Hubbard U, it put 14 formation energies 0.1 eV per atom below their measured enthalpies, and made volumes 5% too small, on average. Its competing phases and elements may have used any of our builds. Put on one zero, their energies agreed within 0.13 meV per atom in nine of ten, but about one magnetic run in fifty ended in another state."}, "notes": ["The hull is built from a list of measured and predicted phases of these elements, in the same method. Most of those were relaxed by a learned potential and then loosely by DFT, which in a few left the potential's cell as it was.", "The formation energy leaves out zero-point energy, which matters with so much hydrogen, and in our tests those of compounds rich in N–H bonds lay 0.06 to 0.19 eV per atom below their measured enthalpies.", "The cohesive energy is relative to free atoms, and not to free molecules.", "An organic compound can lie far above the hull and still keep, since its bonds change only over high barriers.", "The groups are judged by their atoms' distances, and leave out bonds to metals.", "A label such as C1 counts that element's sites, in the structure's order.", "The formation energy is relative to graphite, H₂ molecules, O₂ molecules, N₂ molecules and orthorhombic S₈.", "Our list of phases has no other structure of this formula, so none was compared.", "In a crystal of molecules, the gap in r²SCAN+rVV10 was typically 35 to 45% narrower than by G₀W₀ in our tests."], "structure": {"cell": {"a": 6.727, "b": 6.198, "c": 12.265, "beta": 101.33}, "sites": [["C", "2a", 0.1048, 0.0117, 0.3732], ["C", "2a", 0.1234, 0.8367, 0.3042], ["C", "2a", 0.1826, 1, 0.4862], ["C", "2a", 0.2251, 0.6465, 0.3478], ["C", "2a", 0.2574, 0.2785, 0.8487], ["C", "2a", 0.2608, 0.0481, 0.8063], ["C", "2a", 0.2798, 0.8114, 0.5301], ["C", "2a", 0.3006, 0.6376, 0.4625], ["C", "2a", 0.3507, 0.2922, 0.9725], ["C", "2a", 0.3623, 0.4334, 0.7816], ["H", "2a", 0.0325, 0.1576, 0.3364], ["H", "2a", 0.0631, 0.6776, 0.0237], ["H", "2a", 0.1684, 0.1375, 0.5387], ["H", "2a", 0.2063, 0.5187, 0.2064], ["H", "2a", 0.1815, 0.0349, 0.7199], ["H", "2a", 0.1921, 0.9352, 0.8562], ["H", "2a", 0.2876, 0.1715, 0.0211], ["H", "2a", 0.3004, 0.4208, 0.6926], ["H", "2a", 0.3305, 0.4516, 1.0061], ["H", "2a", 0.345, 0.8012, 0.6181], ["H", "2a", 0.3498, 0.6, 0.8079], ["H", "2a", 0.3781, 0.4919, 0.496], ["H", "2a", 0.4187, 0.0018, 0.8098], ["H", "2a", 0.5133, 0.2633, 0.9819], ["H", "2a", 0.5228, 0.3904, 0.7958], ["O", "2a", 0.0022, 0.0914, 0.1327], ["O", "2a", 0.254, 0.4759, 0.2862], ["N", "2a", 0.1288, 0.7025, 0.1054], ["S", "2a", 0.0093, 0.863, 0.1632]], "relaxed_in": "r²SCAN+rVV10", "before_relaxation": {"source": "a measured one from the Crystallography Open Database", "space_group": "P2_1", "cell": {"a": 6.82, "b": 6.494, "c": 12.471, "beta": 97.49}, "sites": [["C", "2a", 0.1107, 0, 0.3615], ["C", "2a", 0.1143, 0.8266, 0.2965], ["C", "2a", 0.1908, 0.9929, 0.4691], ["C", "2a", 0.2054, 0.6457, 0.3379], ["C", "2a", 0.2571, 0.281, 0.8413], ["C", "2a", 0.2706, 0.0627, 0.8001], ["C", "2a", 0.2756, 0.8121, 0.5097], ["C", "2a", 0.283, 0.643, 0.4466], ["C", "2a", 0.3472, 0.2948, 0.9604], ["C", "2a", 0.3554, 0.4322, 0.7731], ["H", "2a", 0.0541, 0.1213, 0.3325], ["H", "2a", 0.0697, 0.6811, 0.0502], ["H", "2a", 0.1876, 0.108, 0.5131], ["H", "2a", 0.1979, 0.502, 0.2161], ["H", "2a", 0.2013, 0.0532, 0.7281], ["H", "2a", 0.212, 0.9699, 0.8467], ["H", "2a", 0.2888, 0.1917, 0.0014], ["H", "2a", 0.3, 0.4177, 0.6986], ["H", "2a", 0.3219, 0.4288, 0.9881], ["H", "2a", 0.329, 0.8058, 0.5821], ["H", "2a", 0.3336, 0.57, 0.7969], ["H", "2a", 0.341, 0.523, 0.4766], ["H", "2a", 0.4069, 0.0267, 0.7992], ["H", "2a", 0.4874, 0.2726, 0.9662], ["H", "2a", 0.4948, 0.405, 0.7804], ["O", "2a", 0.0053, 0.0659, 0.1301], ["O", "2a", 0.2232, 0.474, 0.2801], ["N", "2a", 0.117, 0.6913, 0.1034], ["S", "2a", 0.0039, 0.8502, 0.1609]]}}, "values": {"formation_energy_eV_per_atom": -0.189, "energy_above_hull_meV_per_atom": 183, "cohesive_energy_eV_per_atom": 4.52, "band_gap_eV": 3.51, "gap_is_direct": true, "least_direct_gap_eV": 3.51, "density_g_per_cm3": 1.41, "volume_Å3_per_atom": 8.64, "magnetic_order": "none", "covalent_groups_of_non_metals_per_formula_unit": {"C10H15NO2S": 1}, "dimensions_of_bonding": 0, "is_polar": true, "nearest_neighbours_Å": {"H–O": 1.0, "H–N": 1.02, "C–H": 1.08, "C–O": 1.34, "C–C": 1.38, "O–S": 1.46}, "neighbours": {"C1, C3, C7 and C8": "1 H at 1.08 Å and 2 C at 1.38 to 1.40 Å (C–C–C 119 to 121°)", "C2": "2 C at 1.40 and 1.41 Å (121° apart) and 1 S at 1.76 Å", "C4": "1 O at 1.34 Å and 2 C at 1.40 and 1.41 Å", "C5": "3 C (2 at 1.52 and 1 at 1.53 Å) and 1 S at 1.85 Å", "C6, C9 and C10": "3 H at 1.09 Å and 1 C at 1.52 to 1.53 Å", "H1, H3, H5, H6, H7, H8, H9, H10, H11, H12, H13, H14 and H15": "1 C at 1.08 to 1.09 Å", "H2": "1 N at 1.02 Å, facing 1 O at 1.96 Å (N–H···O 166°)", "H4": "1 O at 1.00 Å, facing 1 N at 1.69 Å (O–H···N 153°)", "O1": "1 S at 1.46 Å", "O2": "1 H at 1.00 Å and 1 C at 1.34 Å", "N": "1 H at 1.02 Å and 1 S at 1.54 Å", "S": "1 O at 1.46 Å, 1 N at 1.54 Å (O–S–N 120°) and 2 C at 1.76 and 1.85 Å"}, "lowest_mixture_of_other_formulas": [{"formula": "CH4", "space_group": "I-43m", "share_of_atoms": 0.302, "formation_energy_eV_per_atom": -0.258, "structure_is_from": "the Materials Project"}, {"formula": "C", "share_of_atoms": 0.284}, {"formula": "H2O", "space_group": "R-3", "share_of_atoms": 0.207, "formation_energy_eV_per_atom": -1.067, "structure_is_from": "the Materials Project"}, {"formula": "(NH4)2S", "space_group": "Fm-3m", "share_of_atoms": 0.142, "formation_energy_eV_per_atom": -0.377, "structure_is_from": "OQMD"}, {"formula": "(NH4)2S5", "space_group": "P2_1/c", "share_of_atoms": 0.065, "formation_energy_eV_per_atom": -0.3, "structure_is_from": "the Materials Project"}], "energy_above_that_mixture_meV_per_atom": 183}, "measured": ["The calculation began from the structure of COD 1100461 (Acta Chemica Scandinavica, 1996, doi:10.3891/acta.chem.scand.50-0305)."], "notes_on_the_results": {"notes": ["DFT reaches this structure both by itself and after a learned potential has taken the relaxation's first steps. No distortion of lower symmetry was looked for, except any that an order of spins or orbitals brings, so the crystal may be unstable against one.", "Its volume ends 8% smaller than in the measured structure from which it began. The calculation leaves out thermal and zero-point expansion.", "The strongest bonds, judged by their lengths, form separate C₁₀H₁₅O₂NS groups, and the shortest contact between those is H–O at 1.96 Å. Between atoms other than H it is O–N at 2.96 Å.", "No moments survive from a start with parallel spins.", "The band gap is direct, at the zone-boundary point k = (0, 0, 0.5). The conduction bands are as low at a point near k = (0, 0.2, 0.5), to within 0.01 eV. Here k is in the reciprocal axes of the conventional cell."]}, "run_times": {"relaxation_and_ground_state": ["The learned potential PET-MAD, first guess at the structure, which DFT may not use (58 atoms): 43 s on 4 vCPUs (AMD EPYC).", "r²SCAN+rVV10 single point, 2 runs (58 atoms, 18 k-points, spin-polarised): 13 to 16 s each on 16 vCPUs (AMD EPYC).", "r²SCAN+rVV10 relaxation, 4 runs (58 atoms): from 15 s (24 k-points, 2 steps) to 34 s (18 k-points, 12 steps) on 16 vCPUs (AMD EPYC), summing to 88 s.", "r²SCAN+rVV10 single point with band energies, 2 runs (58 atoms, 24 k-points): 20 s (bands at 31 k-points) and 31 s (bands at 74 k-points) on 16 vCPUs (AMD EPYC).", "Together these used 48 vCPU-minutes."]}}